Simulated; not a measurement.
{"formula": "RbVCl2F", "space_group": "P4/mmm", "property": "magnetic ground state among collinear orders", "method": {"name": "r²SCAN+U (U = 1 eV on V)", "program": "dft", "known_error": "On oxides and halides with a U in our tests, it told rightly whether a magnet has a net moment or is an antiferromagnet in 158 of 184, missed measured ordered moments by 0.3 μB on average, and gave an order to 10 of 11 that really have none. Its competing phases and elements may have used any of our builds. Put on one zero, their energies agreed within 0.13 meV per atom in nine of ten, but about one magnetic run in fifty ended in another state."}, "notes": ["The moments are spins alone, and a site's is that within a sphere whose radius is about 0.4 of its atom's shortest bond.", "In our tests on five chlorides and bromides, the gap in r²SCAN with a U was up to 1.5 eV too narrow. We have tested no fluoride, whose gap may be several eV too narrow."], "caution": "Some of these results are doubtful; see the notes after them.", "structure": {"cell": {"a": 5.11, "c": 4.141}, "sites": [["Rb", "1a", 0, 0, 0], ["V", "1d", 0.5, 0.5, 0.5], ["Cl", "2e", 0, 0.5, 0.5], ["F", "1c", 0.5, 0.5, 0]], "relaxed_in": "r²SCAN+U (U = 1 eV on V)", "starting_structure": "a calculated one from the Alexandria database"}, "values": {"magnetic_order": "antiferromagnetic", "kind_of_order_is_decided_in_this_method": true, "net_moment_μB_per_formula_unit": 0.0, "site_moments_μB": {"V": [2.24, -2.24]}, "list_of_orders": [{"order": "the ground state's order (spins opposed in all of the V–V pairs at 4.14 Å and all at 5.11 Å)", "energy_meV_per_magnetic_atom": -35}, {"order": "spins opposed in all of the V–V pairs at 4.14 Å and half at 5.11 Å", "energy_meV_per_magnetic_atom": -24}, {"order": "spins opposed in none of the V–V pairs at 4.14 Å and all at 5.11 Å", "energy_meV_per_magnetic_atom": -22}, {"order": "spins opposed in all of the V–V pairs at 4.14 Å and none at 5.11 Å", "energy_meV_per_magnetic_atom": -12.7}, {"order": "parallel spins", "energy_meV_per_magnetic_atom": 0}]}, "ground_state": {"method": "r²SCAN+U", "program": "dft", "energy_above_hull_meV_per_atom": 52}, "notes_on_the_results": {"notes": ["By their coarse meshes of k-points, the list's energies can be several meV off.", "Spins are opposed in all of the V–V pairs at 4.14 Å and in all at 5.11 Å. The spins form alternating (111) layers, 2.7 Å apart. The pairs that Cl or F bridges at over 140° are V–F–V at 4.14 Å (180°), all opposed; and V–Cl–V at 5.11 Å (180°), all opposed.", "This is the lowest state found from seven collinear starts. The list's distances and energies, per V, are from rougher runs with fewer k-points, on the structure relaxed from parallel spins. With the full k-points, and relaxed only where that promised a gain, this state lies 35 meV per V below parallel spins. Relaxing this order promised next to no gain, so its structure is the one to which the parallel start relaxed. The list leaves out further states, from −11.2 up."]}}